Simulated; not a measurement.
{"formula": "Tb(SO4)F·H2O", "space_group": "P2_1/c", "property": "orbital make-up of the electronic states", "method": {"name": "r²SCAN, with Löwdin's projections of the states", "program": "our DFT code", "known_error": "In our tests on 61 crystals, our DFT code and VASP agreed within 0.05 eV on a centre and 1 point on a share nine times in ten, but another choice of orbitals often changes a share by 10 to 60% of itself, and typically moves a centre by 0.1 eV, or by 0.3 for an early metal's d and 0.7 for a metal's p."}, "notes": ["Our DFT code projects the states on free atoms' orbitals, made orthogonal by Löwdin's method, and our own script averages over energy, so counts and shares are approximate.", "A shell's centre is the mean energy of the middle 80% of its filled states, over all its element's atoms, and its marks are the means around their 10% and 90% points. Its count includes its share of the bonds, so a formally empty shell has one too.", "What a shell has below the lowest energy that is counted, as in the 2s bands of N, O and F, is left out, so its count can be short.", "Energies are from the valence-band top, and states are counted down to −12 eV. A shell may have gaps between its marks, so its centre is a mean and needn't be a level. Weight in a distant band can pull a mark far out, and the centre too.", "The shares of the highest filled and the lowest empty state are means over any states that are degenerate with them. Those within 0.3 eV can differ, since a flatter band nearby can outweigh that state.", "The rest of the states lies in shells that aren't named, such as most elements' outer s, or in no orbital, as between the atoms. Most metals' empty p shells aren't projected on, so their neighbours' counts and shares take in part of that weight.", "The d shell of Tb is wide enough to take in part of the neighbours' states, so its weight in the filled states can be too high.", "The remaining notes are on the crystal's structure and ground state.", "Tb is calculated as trivalent, with its 4f electrons held in the core, so their moment and levels are left out. Its PAW file is pslibrary's, regenerated with an added f projector that was set by agreement with VASP.", "Tb's filled 4f level can really lie above the anions' bands, and narrow the gap greatly.", "The gap in r²SCAN is usually too narrow, unless a real 4f level lies inside it."], "structure": {"cell": {"a": 4.979, "b": 7.321, "c": 12.084, "beta": 107.31}, "sites": [["Tb", "4e", 0.0277, 0.2091, 0.3117], ["H", "4e", 0.2447, 0.4953, 0.5965], ["H", "4e", 0.3412, 0.6703, 0.5425], ["S", "4e", 0.4024, 0.1412, 0.6131], ["O", "4e", 0.211, 0.6247, 0.5819], ["O", "4e", 0.2364, 0.5254, 0.103], ["O", "4e", 0.2926, 0.5989, 0.834], ["O", "4e", 0.3182, 0.2215, 0.1864], ["O", "4e", 0.3639, 0.2201, 0.4966], ["F", "4e", 0.1711, 0.5007, 0.3205]], "relaxed_in": "r²SCAN", "starting_structure": "a measured one from the Crystallography Open Database"}, "values": {"filled_shells": {"Tb 5d": {"electrons_per_atom": 1.1, "centre_eV": -3.61, "lower_mark_eV": -7.2, "upper_mark_eV": -1.2}, "H 1s": {"electrons_per_atom": 0.4, "centre_eV": -6.34, "lower_mark_eV": -7.4, "upper_mark_eV": -3.6}, "S 3p": {"electrons_per_atom": 1.2, "centre_eV": -6.02, "lower_mark_eV": -6.6, "upper_mark_eV": -3.9}, "O 2p": {"electrons_per_atom": 4.9, "centre_eV": -2.77, "lower_mark_eV": -6.7, "upper_mark_eV": -0.3}, "F 2p": {"electrons_per_atom": 5.6, "centre_eV": -2.18, "lower_mark_eV": -3.3, "upper_mark_eV": -1.4}}, "shares_within_0.3_eV_of_the_valence_band_top_percent": {"O 2p": 96, "F 2p": 2, "Tb 5d": 1, "the rest": 1}, "shares_within_0.3_eV_of_the_conduction_band_bottom_percent": {"Tb 5d": 81, "O 2p": 5, "S 3p": 5, "F 2p": 2, "the rest": 8}, "shares_of_the_highest_filled_state_percent": {"O 2p": 96, "F 2p": 3, "the rest": 1}, "shares_of_the_lowest_empty_state_percent": {"Tb 5d": 65, "S 3p": 8, "O 2p": 4, "F 2p": 2, "H 1s": 2, "the rest": 19}}, "ground_state": {"method": "r²SCAN", "program": "our DFT code", "energy_above_hull_meV_per_atom": 0, "magnetic_order_without_4f_moments": "none"}, "run_times": {"this_property": ["Our DFT code, r²SCAN single point with density of states (40 atoms, 60 k-points, 440-point k-mesh for the density of states): 75 s on 16 vCPUs (AMD EPYC)."]}}